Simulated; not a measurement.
{"formula": "Ba2GaAl2", "space_group": "C2/m", "property": "orbital make-up of the electronic states", "method": {"name": "r²SCAN, with Löwdin's projections of the states", "program": "our DFT code", "known_error": "In our tests on 61 crystals, our DFT code and VASP agreed within 0.05 eV on a centre and 1 point on a share nine times in ten, but another choice of orbitals often changes a share by 10 to 60% of itself, and typically moves a centre by 0.1 eV, or by 0.3 for an early metal's d and 0.7 for a metal's p."}, "notes": ["Our DFT code projects the states on free atoms' orbitals, made orthogonal by Löwdin's method, and our own script averages over energy, so counts and shares are approximate.", "A shell's centre is the mean energy of the middle 80% of its filled states, over all its element's atoms, and its marks are the means around their 10% and 90% points. Its count includes its share of the bonds, so a formally empty shell has one too.", "Energies are from the Fermi level, and states are counted down to −17 eV. A shell may have gaps between its marks, so its centre is a mean and needn't be a level. Weight in a distant band can pull a mark far out, and the centre too.", "Densities of states are of both spins, and are converged to about 5%, except beside narrow peaks and in dips. Those at the Fermi level are averaged over about 0.1 eV, so beside a steep edge they take in its tail.", "The rest of the states lies in shells that aren't named, such as most elements' outer s, or in no orbital, as between the atoms. Most metals' empty p shells aren't projected on, so their neighbours' counts and shares take in part of that weight.", "The empty d shell of Ba is projected on for the shares, and not for the counts.", "The d shell of Ba is wide enough to take in part of the neighbours' states, so its weight at the Fermi level can be too high.", "These states are calculated without spin–orbit coupling, which would split Ba 5p."], "structure": {"cell": {"a": 13.035, "b": 4.505, "c": 12.111, "beta": 113.14}, "sites": [["Ba", "4i", 0.1185, 0, 0.3981], ["Ba", "4i", 0.2851, 0, 0.8582], ["Ga", "4i", 0.4489, 0, 0.1881], ["Al", "4i", 0.0304, 0, 0.9084], ["Al", "4i", 0.408, 0, 0.3854]], "relaxed_in": "r²SCAN", "starting_structure": "a calculated one from the Alexandria database"}, "values": {"filled_shells": {"Ba 5p": {"electrons_per_atom": 6.0, "centre_eV": -13.88, "lower_mark_eV": -14.2, "upper_mark_eV": -13.7}, "Ga 4s": {"electrons_per_atom": 1.2, "centre_eV": -6.24, "lower_mark_eV": -7.4, "upper_mark_eV": -3.0}, "Ga 4p": {"electrons_per_atom": 2.8, "centre_eV": -1.81, "lower_mark_eV": -5.7, "upper_mark_eV": -0.3}, "Al 3p": {"electrons_per_atom": 2.6, "centre_eV": -1.61, "lower_mark_eV": -6.4, "upper_mark_eV": -0.3}}, "states_at_the_fermi_level_per_eV_per_atom": 0.6, "mean_states_per_eV_per_atom_in_ranges_from_the_fermi_level": {"−1.5 to 0 eV": 0.78, "−0.3 to 0 eV": 0.66, "0 to 0.3 eV": 0.63, "0 to 1.5 eV": 0.62}, "shares_at_the_fermi_level_percent": {"Ba 5d": 41, "Al 3p": 37, "Ga 4p": 16, "the rest": 6}, "states_at_the_fermi_level_per_eV_per_atom_of_its_element": {"Ba 5d": 0.62, "Ga 4s": 0.005, "Ga 4p": 0.47, "Al 3p": 0.55}}, "ground_state": {"method": "r²SCAN", "program": "our DFT code", "energy_above_hull_meV_per_atom": 80, "magnetic_order": "none"}, "notes_on_the_results": {"notes": ["Within 1.5 eV of the Fermi level the density of states, per eV and atom and averaged over about 0.1 eV, is highest (0.96) at −0.90 eV. It stays above half of that from −1.58 to +1.28 eV, which reaches beyond those 1.5 eV. Within 1.5 eV of the Fermi level it is lowest (0.35) at the upper end of that range."]}, "run_times": {"this_property": ["Our DFT code, r²SCAN single point with density of states, 2 runs (10 atoms, 9×9×9 k-mesh, 16×16×16 k-mesh for the density of states): 2.0 min each on 16 vCPUs (AMD EPYC).", "Of these, the runs added for the analysis of the shells (methods run: r²SCAN) used 33 vCPU-minutes.", "Of these, the runs added for the analysis of the Fermi level (methods run: r²SCAN) used 33 vCPU-minutes.", "A calculation may also rest on runs that weren't added for it."]}}